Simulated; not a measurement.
{"formula": "La6MgSi2", "space_group": "Immm", "property": "Bader charges", "method": {"name": "r²SCAN, with Bader's analysis of the density", "program": "our DFT code", "known_error": "In our tests on over 100 crystals, our DFT code's and VASP's mean charges of an element differed by 0.01 e in the median, and by about 0.3 e at most, in perchlorates, where our DFT code's match a calculation with all the electrons."}, "notes": ["Sites are numbered by element in the order of the structure's list, and are given only where an element's atoms differ by 0.05 e or more.", "A Bader charge is not an oxidation state: in a salt it's usually smaller, and in an alloy it also counts how the atoms share the space.", "Our own script averages the atoms' charges, and gives any maximum of the density on a bond between two like atoms of a non-metal or metalloid to those atoms.", "Electrons between the atoms, as in an electride, count as an atom's unless the density has a maximum there."], "caution": "The crystal's structure or ground state is in some doubt; see the notes after the results.", "structure": {"cell": {"a": 10.29, "b": 10.495, "c": 10.701}, "sites": [["La", "8l", 0, 0.2029, 0.2555], ["La", "8m", 0.3058, 0, 0.3313], ["La", "8n", 0.2758, 0.1736, 0], ["Mg", "2a", 0, 0, 0], ["Mg", "2c", 0.5, 0.5, 0], ["Si", "4g", 0, 0.3325, 0], ["Si", "4j", 0.5, 0, 0.1122]], "relaxed_in": "r²SCAN", "starting_structure": "a calculated one from the Alexandria database"}, "values": {"mean_charges_e": {"La": 0.74, "Mg": -0.92, "Si": -1.76}, "charges_of_unlike_sites_e": {"La1": 0.55, "La2": 0.93, "La3": 0.75, "Mg1": -0.68, "Mg2": -1.16, "Si1": -1.92, "Si2": -1.61}, "mean_basin_volumes_Å3": {"La": 32.1, "Mg": 34.2, "Si": 31.0}}, "ground_state": {"method": "r²SCAN", "program": "our DFT code", "energy_above_hull_meV_per_atom": 27, "magnetic_order": "ferromagnetic"}, "notes_on_the_results": {"notes": ["The remaining notes are on the crystal's structure and ground state.", "DFT often gives a metal weak moments that the real one lacks, so this one's may not be real."]}, "run_times": {"this_property": ["Our DFT code, r²SCAN single point with Bader charges, 2 runs (18 atoms, 192 k-points, spin-polarised): 1.9 to 3.7 min each on 16 vCPUs (AMD EPYC)."]}}